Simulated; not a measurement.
{"material": "amorphous Cu₇₀Zr₁₈Si₁₂", "nominal_atomic_percent": {"Cu": 70.0, "Si": 12.0, "Zr": 18.0}, "how_its_cells_were_made": "The learned potential PET-MAD-S 1.6 cooled 6 melts of about 100 atoms (starting temperature 1800 to 2200 K) at 20 to 24 K/ps, with its pressure corrected to DFT's, to 45% of their starting temperature, and then to 300 K in a few ps. VASP, in r²SCAN at one k-point, without spin, then relaxed each glass's atoms and volume at 0 K. So fast a quench leaves more disorder than a real glass has, and the composition may really crystallise or unmix.", "cell": "Number 4 of 6. One cell's values scatter about the glass's.", "atoms_in_the_cell": {"Cu": 70, "Si": 12, "Zr": 18}, "structure": {"method": "A learned potential's quench, relaxed in r²SCAN by VASP.", "cubic_cell_side_angstrom": 11.116, "positions_angstrom": {"Cu": [[5.51, 10.18, 5.76], [0.59, 10.62, 2.02], [10.26, 5.94, 3.26], [4.37, 9.52, 7.83], [0.65, 8.89, 3.71], [7.2, 4.32, 0.94], [6.47, 3.81, 9.79], [0.7, 2.46, 4.97], [3.85, 5.36, 9.73], [7.92, 5.45, 8.37], [7.49, 9.18, 6.43], [6.07, 6.15, 10.54], [5.72, 3.21, 2.75], [0.18, 2.62, 9.51], [4.37, 0.72, 7.05], [0.57, 9.16, 6.2], [0.57, 4.9, 4.95], [0.64, 9.69, 10.9], [8.68, 10.37, 8.41], [4.85, 7.74, 6.17], [4.98, 9.57, 10.47], [8.97, 3.21, 10.69], [10.83, 7.16, 5.13], [4.12, 7.55, 9.13], [4.12, 7.19, 3.71], [6.19, 10.83, 8.76], [8.21, 6.66, 2.25], [9.07, 3.04, 8.27], [9.66, 10.82, 3.25], [3.71, 5.01, 2.54], [2.25, 2.06, 7.89], [5.07, 2.54, 5.78], [1.77, 4.59, 8.73], [7.74, 1.43, 9.57], [1.49, 8.28, 1.43], [7.57, 10.87, 4.44], [2.27, 7.6, 5.28], [2.3, 5.42, 0.46], [0.23, 3.65, 7.12], [9.99, 3.51, 3.71], [9.54, 10.36, 6.0], [3.82, 0.39, 9.42], [7.57, 10.14, 10.75], [9.21, 8.74, 4.24], [3.09, 9.95, 5.42], [3.26, 5.97, 7.1], [0.09, 9.74, 8.53], [4.82, 4.27, 0.62], [8.37, 6.6, 4.67], [9.57, 4.44, 1.54], [0.13, 4.52, 10.82], [4.22, 3.75, 7.86], [0.56, 11.11, 4.78], [5.27, 9.76, 1.74], [9.36, 1.53, 4.95], [2.11, 10.74, 7.49], [7.54, 10.49, 2.01], [5.55, 5.83, 8.0], [1.65, 6.57, 3.06], [3.44, 3.06, 4.06], [2.22, 0.99, 3.27], [7.79, 4.56, 3.38], [0.8, 6.22, 7.07], [1.37, 0.53, 9.67], [3.09, 9.32, 3.08], [6.68, 3.64, 7.28], [0.98, 1.74, 0.75], [2.23, 8.23, 7.64], [2.48, 3.74, 6.21], [5.92, 5.96, 2.3]], "Si": [[9.59, 8.78, 9.93], [7.1, 6.81, 6.53], [7.16, 2.65, 4.62], [2.84, 5.38, 4.69], [10.94, 1.56, 2.87], [5.42, 2.0, 8.75], [2.65, 9.36, 9.68], [10.34, 5.17, 8.6], [0.11, 6.33, 1.21], [2.63, 1.25, 5.6], [6.84, 8.07, 0.87], [3.68, 2.33, 1.81]], "Zr": [[7.42, 1.04, 6.81], [8.87, 6.23, 10.71], [9.67, 8.7, 1.49], [0.89, 7.12, 9.81], [9.58, 7.69, 7.43], [5.05, 0.65, 3.63], [9.93, 0.48, 10.78], [8.28, 1.99, 2.12], [6.49, 8.42, 3.79], [5.75, 1.21, 0.37], [2.98, 10.89, 0.87], [1.21, 3.85, 2.37], [4.05, 7.41, 0.87], [6.83, 8.19, 8.95], [10.77, 1.07, 7.39], [9.01, 4.41, 5.98], [3.0, 2.84, 10.37], [5.57, 5.12, 5.0]]}}, "density": {"method": "The volume that VASP's r²SCAN gave after the learned potential's quench.", "known_error": "Against 31 measured amorphous metals it was 3% high on average, and its root-mean-square error in a change was 9%.", "g_per_cm3": 7.77}, "resistivity": {"method": "Calculated by the Kubo–Greenwood formula, in r²SCAN without spin, by our plane-wave PAW DFT code, at 500 eV on a shifted 3×3×3 mesh. The formula's delta function is broadened to a half-width of 0.1 eV at 1/e of its height. The conductivity is averaged over the axes. The structure is VASP's relaxed one, with no thermal motion, so the temperature enters only by the Fermi function. Spin–orbit coupling, localisation beyond the cell, and a real sample's impurities, voids and surfaces are left out.", "known_error": "It narrowly missed our bar on 93 measured amorphous metals with under 40% of Mn, Fe and Co. It was about 10% low on average, and the root-mean-square error of the logarithm was 26% (32% among films), against 53% for one constant. By a split made afterwards, the 71 that are based on transition metals give 21% against 28%, with 83% of clearly different pairs in the right order, where our bar is 85%. All ten that measure over 300 µΩ cm came out at 0.4 to 0.7 of that. Only one of the 93 held nitrogen, and none was a boride or phosphide of an early transition metal.", "at_300_k_microohm_cm": 167.0, "at_other_broadenings_microohm_cm": {"0.05 eV": 190.0, "0.2 eV": 168.0, "0.4 eV": 157.0}, "notes_on_the_results": {"cautions": ["Among the checked alloys that were calculated at 100 to 200 µΩ cm, one constant did as well as this method (22%), so a small difference from another such alloy may not be real."]}}, "density_of_states": {"method": "Our sums over the same levels, in r²SCAN without spin, by our plane-wave PAW DFT code, each broadened by exp(−x²/s²) with s = 0.15 eV, and counting both spins.", "known_error": "It wasn't checked against measurements. A measured Sommerfeld coefficient is larger than the bare one, by the electrons' coupling to vibrations and spins.", "at_the_fermi_level_per_ev_and_atom": 0.42}, "run_times": ["r²SCAN ground state and Kubo–Greenwood sums in our DFT code (100 atoms): 248 s on 16 vCPUs (AMD EPYC)."]}